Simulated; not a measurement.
{"formula": "LiAgPuO4", "space_group": "Imma", "property": "magnetic ordering temperature, exchange couplings and magnons", "method": {"name": "r²SCAN+U (U = 1 eV on Pu) fit to collinear orders' energies, with a classical Monte Carlo", "program": "The DFT code and UppASD 6.0.2", "known_error": "Our tests had too few crystals with such spins to give its error."}, "notes": ["These values belong to the calculated collinear order, which may well not be the real one, and another order would have others.", "The couplings are from the energies of collinear orders, with the relaxed crystal held. 14 runs were made, in cells of up to 28 atoms. The k-meshes have 48 to 108 points.", "The Curie–Weiss temperature is much rougher than an ordering temperature, and can have the wrong sign where couplings compete.", "With the same couplings, quantum spins S would have mean-field and Curie–Weiss temperatures (S + 1)/S times as large as these classical ones.", "With a U the couplings and magnons may still be too strong. Classical spins order too low, which can hide that in the temperature.", "The remaining notes are on the crystal's structure and ground state.", "r²SCAN+U can choose the wrong magnetic order, or give one to a crystal that really has none."], "caution": "Some of these results are doubtful; see the notes after them.", "values": {"curie_temperature_K": null}, "structure": {"cell": {"a": 6.798, "b": 7.039, "c": 7.973}, "sites": [["Li", "4c", 0.25, 0.25, 0.25], ["Ag", "4e", 0, 0.25, 0.5731], ["Pu", "4a", 0, 0, 0], ["O", "8h", 0, 0.0278, 0.231], ["O", "8i", 0.1973, 0.25, 0.0023]], "relaxed_in": "r²SCAN+U (U = 1 eV on Pu)", "starting_structure": "a calculated one from the Alexandria database"}, "ground_state": {"method": "r²SCAN+U", "program": "dft", "energy_above_hull_meV_per_atom": 81, "magnetic_order": "ferromagnetic", "kind_of_order_is_decided_in_this_method": false}, "notes_on_the_results": {"notes": ["Because of the f moments of Pu, none of the figures below is given as a value.", "They are fitted to E = −Σ J e·e over pairs of unit vectors, so a positive J favours parallel spins. There are 6 couplings, out to 7.0 Å, which take in those of longer bonds. Of the couplings, 4 are too small to tell from none, and taken as none. The fit misses the energies by 0.24 meV per spin, where those energies span 13 meV per spin. So large a misfit could hide weak couplings that matter, so the results are rough. The spins are Pu 2.0 μB, by the orders' net moments. Spin–orbit coupling is left out, and the functional describes the f moments of Pu badly, so what follows may be far from the truth.", "The chief couplings in meV, each with the first atom's number of such neighbours: Pu–Pu +6.31 (2 at 3.52 Å), +1.78 (2 at 7.04 Å).", "All of one atom's couplings add up to: Pu +16.2 meV.", "In the model this order is stable against every small turn, so no spiral, canting or other order lies lower.", "In a classical Monte Carlo (UppASD) it orders at 2.3 K, against 63 K in mean field. Its couplings of over a twentieth of the strongest join the spins only into chains. The Monte Carlo's figure then rests on what little holds the order together, and on the shape of the sample that was simulated, so it isn't given as a value. Whether and where the real crystal orders would also depend on quantum fluctuations and on the anisotropy, which is left out. The Curie–Weiss temperature is +63 K for these classical spins.", "Magnons, by UppASD's linear spin-wave theory without anisotropy: their band is 25 meV wide, and some spins twist almost freely, at least in one direction, so no stiffness is given for the long waves.", "The remaining notes are on the crystal's structure and ground state.", "The ground state's moments on plutonium are the spins alone, without the orbital moments that spin–orbit coupling brings. The real moments on plutonium, and their order, may be quite different, or they may vanish.", "The magnetic order is undecided, since the lowest states are too close to rank with confidence.", "The gap depends on the order: in r²SCAN+U and on the same k-points, another state, with opposed spins and no net moment, has a gap that is 0.09 eV wider."]}, "run_times": {"this_property": ["r²SCAN+U single point, 13 runs (spin-polarised): from 33 s to 3.6 min (both of those: 28 atoms, 50 k-points) on 16 vCPUs, summing to 20 min.", "r²SCAN+U single point (14 atoms, 108 k-points, spin-polarised): 1.9 min on 4 vCPUs (Intel Xeon).", "UppASD, classical Heisenberg Monte Carlo temperature scan with the model's ground state and spin waves (2 spins and 4 couplings per cell, supercells of some thousands of spins): 20 s on 16 vCPUs (Intel Xeon).", "Together these used 5.4 vCPU-hours."]}}